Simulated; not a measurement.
{"formula": "MnPdTe", "space_group": "F-43m", "property": "phonon-limited electrical resistivity", "method": {"name": "An attempt at harmonic phonons and their coupling to each spin's electrons by linear response in PBEsol, without spin–orbit coupling, and then at the Boltzmann equation with the spins held as they came out, whose result our own script scales to the converged plasma energies", "program": "dft"}, "notes": ["Magnons and disorder of the spins are left out. They add to the resistivity and mix the two spins' currents, the more so the nearer the ordering temperature is, which isn't calculated here.", "These numbers are for spins that are held in order, which can itself make directions differ. If the real crystal orders only below 300 K, or not at all, then at 300 K its current isn't polarised, and any disordered moments may scatter more than the phonons do.", "It's in PBEsol since we don't run r²SCAN's linear response on magnets.", "The remaining notes are on the crystal's structure and ground state.", "r²SCAN can give a metal moments that are too large, or that the real one lacks, and can choose the wrong order.", "r²SCAN's large moments on Mn made several metals' volumes over 5% too large in our tests."], "caution": "Some of these results are doubtful; see the notes after them.", "structure": {"cell": {"a": 6.317}, "sites": [["Mn", "4a", 0, 0, 0], ["Pd", "4c", 0.25, 0.25, 0.25], ["Te", "4b", 0.5, 0.5, 0.5]], "relaxed_in": "r²SCAN", "starting_structure": "a calculated one from the Materials Project"}, "values": {"resistivity_300K_microohm_cm": null}, "ground_state": {"method": "r²SCAN", "program": "dft", "energy_above_hull_meV_per_atom": 58, "magnetic_order": "antiferromagnetic"}, "notes_on_the_results": {"notes": ["No value is given. It is a semimetal or a poor metal, with a plasma energy of 0.46 eV and 0.04 states per eV per atom in PBEsol for both spins together, whose few or slow carriers depend too much on the functional and the mesh.", "The run's numbers follow all the same. They may be far off.", "The DFT code relaxed the crystal again in PBEsol, starting from the ground state's magnetic order, where its volume is 4.6% smaller. The moments within its atoms' spheres are 6% below the ground state's. Linear response gave its harmonic phonons and their coupling to each spin's electrons, on a mesh that stands for a supercell 13 Å wide.", "With the spins held as they came out, the Boltzmann equation gives a perfect crystal 225 μΩ cm from phonons at 300 K, as the inverse of its mean conductivity. It is 243 in the plane of a and b, and 195 along c. The mean free path, weighted by the current, is 22.2 nm.", "Carriers, in PBEsol: those of each spin have a plasma energy of 0.33 eV and 0.019 states per eV per atom, with λ = 0.061 and λ_tr = 0.061. λ_tr counts each collision by how much it turns the current.", "The two spins conduct alike along every direction, so the current isn't polarised.", "By Drude's formula, the resistivity is scaled from the plasma energies on the Fermi surface's mesh to the converged ones. On half as many points along each axis of that mesh, it differs by up to 24%. For a spin that carries much of the current, the density of states on the mesh for the Fermi surface is 6% above the converged one, so λ is probably about as much too high. The phonons' own mesh wasn't refined. The phonons were calculated directly at none of the wavevectors that would double the magnetic cell, so an instability there could be missed.", "The remaining notes are on the crystal's structure and ground state.", "Learned potentials relaxed some other structures of this formula and put them higher, and DFT didn't calculate them, so one may still be lower.", "The ground state's bands, in r²SCAN, touch or overlap only slightly, and that functional can close a real gap."], "on_the_method": {"known_error": "It leaves out magnons and disorder of the spins, and in our tests it gave 0.24 to 0.79 times the measured resistivities of seven magnets that are ordered at 300 K, and Fe's current a polarisation of 21%, against 77% measured in a film (arXiv:2412.20531). Those runs had passed the checks that this one failed."}}, "run_times": {"this_property": ["PBEsol single point, 2 runs (12 atoms, spin-polarised): 22 s (36 k-points) and 87 s (392 k-points) on 4 vCPUs (Intel Xeon).", "PBEsol relaxation (12 atoms, 147 k-points, spin-polarised, 5 steps): 23 s on 16 vCPUs (Intel Xeon).", "PBEsol DFPT electron–phonon coupling with its ground state and Boltzmann resistivity (12 atoms, 243 k-points, 9-point q-mesh, 4,608-point fine k- and q-mesh, spin-polarised): 3.2 h on 60 vCPUs (Intel Xeon).", "Together these used 194 vCPU-hours."]}}